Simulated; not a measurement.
{"formula": "VO2", "space_group": "P4/ncc", "property": "vacancy", "of": {"defect": "V vacancy", "charge": 0}, "method": {"name": "r²SCAN+U (U = 1 eV on V) supercell, relaxed in a fixed cell", "program": "dft"}, "notes": ["It is in an antiferromagnetic supercell of 96 atoms that repeats every 11.4 Å.", "With a U, the energy of elemental V has a shift that is fitted to measured formation enthalpies.", "In the compound the chemical potential of V is at most its element's, and wherever it is lower, the vacancy costs less by as much.", "Only the neutral defect was calculated, though in a crystal with a gap a charged one may cost less.", "The remaining notes are on the crystal's structure and ground state.", "r²SCAN+U can choose the wrong magnetic order, or give one to a crystal that really has none.", "A U can give moments to a compound with one d electron that really has none, as it does the metal SrVO₃, and VO₂, whose ions really pair."], "caution": "The crystal's structure or ground state is in some doubt; see the notes after the results.", "values": {"formation_energy_with_its_atom_put_in_its_element_eV": 5.97, "element_as": "V's fitted energy", "change_of_net_moment_muB": 3.0}, "structure": {"origin_choice": 2, "cell": {"a": 8.463, "c": 7.63}, "sites": [["V", "16g", 0.0475, 0.7272, 0.1256], ["O", "16g", 0.0905, 0.0889, 0.3757], ["O", "16g", 0.0981, 0.744, 0.3756]], "relaxed_in": "r²SCAN+U (U = 1 eV on V)", "starting_structure": "a calculated one from the Materials Project"}, "ground_state": {"method": "r²SCAN+U", "program": "dft", "energy_above_hull_meV_per_atom": 15, "magnetic_order": "antiferromagnetic"}, "notes_on_the_results": {"notes": ["Relaxing moves the nearest atoms: 4 O by 0.09 Å outwards on average.", "The crystal's gap in r²SCAN+U is 0.99 eV, and the vacancy leaves no level deep in it, and no free electrons or holes. Its empty levels lie down to about 0.2 eV under the conduction band.", "If V's charge in the crystal is +4, as was assumed, its vacancy leaves four holes. A U can hold them on single atoms, so relaxations were started with them on chosen atoms, and with none chosen. In the lowest, they go mainly to 1 V at 2.9 Å, 1 V at 3.1 Å and 2 V at 3.6 Å from the empty site. The moment within those atoms' spheres is 0.0 to 0.1 μB, against 0.7 in the crystal. Of the four starts, two ended in that state. The start on 1 V at 2.9 Å, 2 V at 3.1 Å and 1 V at 3.6 Å ended with them on 1 V at 2.9 Å, 1 V at 3.1 Å and 2 V at 3.6 Å, 0.11 eV higher, and with a net moment of 5.0 μB in the cell against the lowest's 3.0. The start on 1 V at 2.9 Å, 1 V at 3.1 Å and 2 V at 3.8 Å ended with them on 1 V at 2.9 Å, 2 V at 3.6 Å and 1 V at 3.8 Å, 0.09 eV higher, and with a net moment of 1.0 μB in the cell against the lowest's 3.0. No start put a lone hole on a single anion. Other placements may be lower.", "A learned potential (PET-OMat) gave DFT its first guess. It also pushed the atoms around this vacancy to look for other minima, and the lowest that it reached in that way led DFT to a higher form. Three further starting structures for DFT had a new bond or two between the vacancy's anions. Those gave no clearly lower form. Also relaxed: the same site from a pushed guess, 0.06 eV higher (its largest move is V's 1.58 Å and its shortest new contact is O–V at 1.68 Å); the same site from a starting structure with bonded anions, 3.10 eV higher (its largest move is O's 0.93 Å and its shortest new contact is O–O at 1.30 Å); the same site from a starting structure with bonded anions, 4.01 eV higher (its largest move is O's 0.97 Å and its shortest new contact is O–O at 1.46 Å).", "The remaining notes are on the crystal's structure and ground state.", "The crystal lies 15 meV per atom above another structure of this formula, one from our own calculations in space group P2_1/c.", "Another structure of this formula, a measured one (COD 3000344) in space group P2_1/c, lies 6 meV per atom below the crystal."]}, "run_times": {"this_property": ["The learned potential PET-OMat, relaxations of a supercell with a vacancy (95 atoms, 1 defect position): 3.8 min on 16 vCPUs (AMD EPYC).", "r²SCAN+U relaxation in a fixed cell, 19 runs (2×2×2 k-mesh, spin-polarised): from 3.7 min (96 atoms, 6 steps) to 14 min (95 atoms, 14 steps) on 16 vCPUs (AMD EPYC), summing to 2.4 h.", "r²SCAN+U single point, 6 runs (spin-polarised): from 18 s (48 atoms, 16 k-points) to 3.1 min (95 atoms, 16 k-points) on 16 vCPUs (AMD EPYC), summing to 12 min.", "Together these used 42 vCPU-hours.", "Its runs, timed or not, include those on the perfect crystal, but not any shared ones behind its element's energy."]}}